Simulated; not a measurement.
{"formula": "C24H32Br2N4O6", "space_group": "P-1", "property": "effective masses", "method": {"name": "r²SCAN+rVV10 without spin–orbit coupling or phonons, as the bare bands' conductivity masses, averaged over each edge's carriers at 300 K", "program": "The DFT code and BoltzTraP2 26.3.1"}, "notes": ["A carrier's mass is the harmonic mean over directions.", "The distance to the next band is the least at one k-point, among the states within 0.1 eV of the edge.", "Values are capped at 50 mₑ. A heavier mass is only rough, and the interpolation's noise can make it far too light.", "Coordinates of k are in the reciprocal axes of the conventional cell.", "The remaining notes are on the crystal's structure and ground state.", "In a crystal of molecules, the gap in r²SCAN+rVV10 was typically 35 to 45% narrower than by G₀W₀ in our tests."], "caution": "Some of these results are doubtful; see the notes after them.", "structure": {"cell": {"a": 5.247, "b": 8.42, "c": 14.782, "alpha": 100.27, "beta": 92.75, "gamma": 103.33}, "sites": [["C", "2i", 0.0038, 0.2998, 0.4446], ["C", "2i", 0.0467, 0.9199, 0.988], ["C", "2i", 0.0819, 0.864, 0.6232], ["C", "2i", 0.0947, 0.0209, 0.387], ["C", "2i", 0.1389, 0.494, 0.213], ["C", "2i", 0.1519, 0.7483, 0.306], ["C", "2i", 0.2412, 0.9038, 0.0634], ["C", "2i", 0.3463, 0.4728, 0.2668], ["C", "2i", 0.3449, 0.7482, 0.0432], ["C", "2i", 0.3637, 0.7357, 0.3636], ["C", "2i", 0.4414, 0.2495, 0.8846], ["C", "2i", 0.4612, 0.5958, 0.3429], ["H", "2i", 0.0072, 0.7204, 0.4848], ["H", "2i", 0.0449, 0.401, 0.1529], ["H", "2i", 0.1184, 0.1296, 0.7297], ["H", "2i", 0.0863, 0.8453, 0.6946], ["H", "2i", 0.1236, 0.1875, 0.024], ["H", "2i", 0.1241, 0.6188, 0.5666], ["H", "2i", 0.1366, 0.9175, 0.9223], ["H", "2i", 0.1512, 0.9085, 0.1288], ["H", "2i", 0.206, 0.3634, 0.4376], ["H", "2i", 0.1897, 0.6345, 0.0399], ["H", "2i", 0.1969, 0.3681, 0.8469], ["H", "2i", 0.2829, 0.928, 0.6138], ["H", "2i", 0.4082, 0.0124, 0.0749], ["H", "2i", 0.3757, 0.4175, 0.6137], ["H", "2i", 0.4243, 0.7326, 0.9757], ["H", "2i", 0.447, 0.8321, 0.423], ["O", "2i", 0.2723, 0.0497, 0.4485], ["O", "2i", 0.3359, 0.3788, 0.8999], ["O", "2i", 0.3704, 0.1358, 0.8175], ["N", "2i", 0.0336, 0.8797, 0.319], ["N", "2i", 0.0442, 0.6292, 0.232], ["Br", "2i", 0.4654, 0.2759, 0.2375]], "relaxed_in": "r²SCAN+rVV10", "starting_structure": "a measured one from the Crystallography Open Database"}, "values": {"electron_mass_mₑ": 8.3, "electron_masses_by_direction_mₑ": {"along a": 3.0, "at 12° from the normal to the ac plane": 33, "normal to the ab plane": "over 50"}, "electron_density_of_states_mass_mₑ": 7.7, "effective_density_of_conduction_states_at_300_K_per_cm3": 5.3e+20, "conduction_bottom_at": "zone-boundary point k = (0.5, −0.5, 0)", "distance_to_the_next_conduction_band_eV": 0.03, "hole_mass_mₑ": 6.0, "hole_masses_by_direction_mₑ": {"at 9° from [110]": 3.9, "at 18° from [1−10]": 4.2, "normal to the ab plane": "over 50"}, "hole_density_of_states_mass_mₑ": 6.1, "effective_density_of_valence_states_at_300_K_per_cm3": 3.8e+20, "valence_top_at": "zone-boundary point k = (0.5, −0.5, 0)", "distance_to_the_next_valence_band_eV": 0.0}, "ground_state": {"method": "r²SCAN+rVV10", "program": "dft", "energy_above_hull_meV_per_atom": 177, "magnetic_order": "none"}, "notes_on_the_results": {"notes": ["Electrons, whose edge lies at the zone-boundary point k = (0.5, −0.5, 0): 3.05 mₑ along a, 32.6 at 12° from the normal to the ac plane and 190 normal to the ab plane, with a harmonic mean of 8.25. Their density-of-states mass, with all bands and valleys, is 7.66 mₑ. At the edge's own wavevector, the next band lies 0.06 eV higher. Among the states within 0.1 eV of the edge, that vertical distance falls to about 0.03 eV.", "Holes, whose edge lies at the zone-boundary point k = (0.5, −0.5, 0): 3.92 mₑ at 9° from [110], 4.18 at 18° from [1−10] and 310 normal to the ab plane, with a harmonic mean of 6.03. Their density-of-states mass, with all bands and valleys, is 6.09 mₑ. At the edge's own wavevector, the next band lies 0.02 eV lower. Among the states within 0.1 eV of the edge, that vertical distance falls to zero.", "HSE06 puts the conduction bottom at zone-boundary point k = (0.5, −0.5, 0.5), so the electrons' masses may differ from these.", "HSE06 puts the valence top at zone-boundary point k = (0.5, −0.5, 0.5), so the holes' masses may differ from these.", "The remaining notes are on the crystal's structure and ground state.", "Its volume ends 6% smaller than in the measured structure from which it began. The calculation leaves out thermal and zero-point expansion."], "on_the_method": {"known_error": "We have no test on crystals of molecules or on bands as narrow as its electrons' and holes', whose masses depend strongly on the functional, and whose real carriers often hop as small polarons."}}, "run_times": {"this_property": ["r²SCAN+rVV10 single point with band energies, 5 runs (68 atoms, 20 k-points): from 10 s (bands at 1 k-point) to 99 s (bands at 320 k-points) on 16 vCPUs, summing to 4.5 min.", "BoltzTraP2, band interpolation and Boltzmann transport (68 atoms, 5 bands, 266 irreducible k-points): 2 s on 4 vCPUs (AMD EPYC).", "Together these used 71 vCPU-minutes."]}}